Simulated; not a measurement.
{"formula": "Sc2ZrCo4Ge4", "space_group": "Immm", "property": "electric field gradients and quadrupole couplings", "method": {"name": "r²SCAN", "program": "dft", "known_error": "In our tests on 74 crystals, none a known magnet or with a U, 83 quadrupole couplings lay typically 10% from the measured ones, but small ones can be far off, and in four salts with nearly degenerate d orbitals Fe's Mössbauer splittings were mostly 1.6 to 3 times too large."}, "notes": ["The gradients are for atoms at rest. Vzz is the tensor's principal value of largest size. A coupling is the size of eQVzz/h, for the isotope's tabulated quadrupole moment Q (Stone, IAEA, INDC(NDS)-0833, 2021). A site's number counts its element's sites in the structure's order.", "The gradients are those of the magnetic state, whose order, uneven filling of the orbitals or slight distortion can give a site a gradient or an asymmetry that the structure's symmetry forbids. Where it makes a site's atoms differ, the largest is given. An NQR line leaves out the hyperfine field of that order, which would split it.", "The remaining notes are on the crystal's structure and ground state.", "r²SCAN puts the magnetic metals Cr, Fe and Co too low in energy beside many of their compounds, so one that has been made can seem unstable, most of all where that element is among its competing phases.", "r²SCAN can give a metal moments that are too large, or that the real one lacks, and can choose the wrong order."], "caution": "Some of these results are doubtful; see the notes after them.", "structure": {"cell": {"a": 3.925, "b": 6.541, "c": 12.913}, "sites": [["Sc", "4i", 0, 0, 0.3727], ["Zr", "2b", 0, 0.5, 0.5], ["Co", "8l", 0, 0.1884, 0.1761], ["Ge", "4g", 0, 0.302, 0], ["Ge", "4j", 0.5, 0, 0.2214]], "relaxed_in": "r²SCAN", "starting_structure": "a calculated one from the Open Quantum Materials Database"}, "values": {"sites": {"Sc": {"Vzz_1e21_V_per_m2": 1.06, "asymmetry": 0.86, "Vzz_axis": "at 83° to its shortest bond (to Ge)", "isotope": "45Sc", "quadrupole_coupling_size_MHz": 5.61, "highest_NQR_line_MHz": 1.11}, "Zr": {"Vzz_1e21_V_per_m2": -1.58, "asymmetry": 0.57, "isotope": "91Zr", "quadrupole_coupling_size_MHz": 6.73, "highest_NQR_line_MHz": 1.91}, "Co": {"Vzz_1e21_V_per_m2": 3.51, "asymmetry": 0.89, "isotope": "59Co", "quadrupole_coupling_size_MHz": 35.6, "highest_NQR_line_MHz": 6.98}, "Ge1": {"Vzz_1e21_V_per_m2": 7.82, "asymmetry": 0.28, "isotope": "73Ge", "quadrupole_coupling_size_MHz": 37.1, "highest_NQR_line_MHz": 6.14}, "Ge2": {"Vzz_1e21_V_per_m2": -4.81, "asymmetry": 0.15, "isotope": "73Ge", "quadrupole_coupling_size_MHz": 22.8, "highest_NQR_line_MHz": 3.79}}}, "ground_state": {"method": "r²SCAN", "program": "dft", "energy_above_hull_meV_per_atom": 20, "magnetic_order": "antiferromagnetic"}, "notes_on_the_results": {"notes": ["At Zr, Co, Ge1 and Ge2, a coarser mesh of k-points may change the gradient by up to a quarter, or by 0.04 × 10²¹ V/m² where it is small.", "Where the asymmetry is near 1, Vzz's sign and axis say little.", "The remaining notes are on the crystal's structure and ground state.", "In its magnetic order, a distortion shifts atoms by up to 0.01 Å, which is averaged out in the structure that is given."]}, "run_times": {"this_property": ["r²SCAN single point with electric field gradients, 2 runs (22 atoms, spin-polarised): 2.7 min (256 k-points) and 6.5 min (576 k-points) on 16 vCPUs (Intel Xeon)."]}}